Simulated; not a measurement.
{"formula": "La2PtGe2", "space_group": "C2/m", "property": "electric field gradients and quadrupole couplings", "method": {"name": "r²SCAN", "program": "dft", "known_error": "These runs use's own PAW data, which differ from the ground state's."}, "notes": ["The gradients are for atoms at rest. Vzz is the tensor's principal value of largest size. A coupling is the size of eQVzz/h, for the isotope's tabulated quadrupole moment Q (Stone, IAEA, INDC(NDS)-0833, 2021). A site's number counts its element's sites in the structure's order.", "Spin–orbit coupling is left out, which can move the gradients at and beside Pt. In our tests it moved some heavy elements' by next to nothing, and Bi's in Bi₂Se₃ by over half.", "At La1, La2, Ge1 and Ge2, a coarser mesh of k-points may change the gradient by up to a quarter, or by 0.04 × 10²¹ V/m² where it is small.", "We haven't compared a gradient at Pt with measurement, so the known error doesn't cover it."], "values": {"sites": {"La1": {"Vzz_1e21_V_per_m2": -6.76, "asymmetry": 0.52, "isotope": "139La", "quadrupole_coupling_size_MHz": 33.7, "highest_NQR_line_MHz": 7.01}, "La2": {"Vzz_1e21_V_per_m2": -6.57, "asymmetry": 0.03, "isotope": "139La", "quadrupole_coupling_size_MHz": 32.7, "highest_NQR_line_MHz": 7.01}, "Pt": {"Vzz_1e21_V_per_m2": 41.4, "asymmetry": 0.14, "Vzz_axis": "at 84° to its shortest bond (to Ge)"}, "Ge1": {"Vzz_1e21_V_per_m2": 5.99, "asymmetry": 0.54, "isotope": "73Ge", "quadrupole_coupling_size_MHz": 28.4, "highest_NQR_line_MHz": 4.62}, "Ge2": {"Vzz_1e21_V_per_m2": 10.0, "asymmetry": 0.09, "isotope": "73Ge", "quadrupole_coupling_size_MHz": 47.5, "highest_NQR_line_MHz": 7.91}}}, "structure": {"cell": {"a": 11.245, "b": 4.415, "c": 11.267, "beta": 118.02}, "sites": [["La", "4i", 0.0971, 0, 0.3936], ["La", "4i", 0.2918, 0, 0.8576], ["Pt", "4i", 0.4475, 0, 0.1918], ["Ge", "4i", 0.0487, 0, 0.9202], ["Ge", "4i", 0.3853, 0, 0.3881]], "relaxed_in": "r²SCAN", "starting_structure": "a calculated one from the Alexandria database"}, "ground_state": {"method": "r²SCAN", "program": "dft", "energy_above_hull_meV_per_atom": 6, "magnetic_order": "none"}, "notes_on_the_results": {"notes": ["By Löwdin's projections in the DFT code, Pt's d orbitals hold 8.96 electrons, and dxy + dx²−y² − (dxz + dyz)/2 − dz² is −0.09, with z along the axis of Vzz. These counts move charge from anions to cations, so they compare only between sites with like neighbours, and to about 0.03 electron. A positive imbalance makes Vzz more positive, but uneven p orbitals, which aren't counted, often outweigh it.", "The gradient at Pt is what is left of large parts that cancel."]}, "run_times": {"this_property": ["r²SCAN single point with electric field gradients (10 atoms, 1,680 k-points): 1.7 min on 16 vCPUs (Intel Xeon).", "r²SCAN single point with electric field gradients on a coarser k-mesh as a check (10 atoms, 960 k-points): 1.9 min on 4 vCPUs (Intel Xeon).", "r²SCAN single point (10 atoms, 450 k-points): 26 s on 16 vCPUs (AMD EPYC).", "Together these used 42 vCPU-minutes."]}}